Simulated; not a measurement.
{"formula": "RbTlHgBr4", "space_group": "P2_1/m", "property": "electric field gradients and quadrupole couplings", "method": {"name": "r²SCAN+rVV10", "program": "dft", "known_error": "These runs use's own PAW data, which differ from the ground state's."}, "notes": ["The gradients are for atoms at rest. Vzz is the tensor's principal value of largest size. A coupling is the size of eQVzz/h, for the isotope's tabulated quadrupole moment Q (Stone, IAEA, INDC(NDS)-0833, 2021). A site's number counts its element's sites in the structure's order.", "Spin–orbit coupling is left out, which can move the gradients at and beside Tl and Hg. In our tests it moved some heavy elements' by next to nothing, and Bi's in Bi₂Se₃ by over half.", "We haven't compared a gradient at Tl and Hg with measurement, so the known error doesn't cover it.", "The remaining notes are on the crystal's structure and ground state.", "Without spin–orbit coupling, the gap in r²SCAN+rVV10 of a halide of Tl or Pb is typically about 10% too narrow."], "caution": "Some of these results are doubtful; see the notes after them.", "values": {"sites": {"Rb": {"Vzz_1e21_V_per_m2": -2.4, "asymmetry": 0.31, "isotope": "87Rb", "quadrupole_coupling_size_MHz": 7.76, "highest_NQR_line_MHz": 3.94}, "Tl": {"Vzz_1e21_V_per_m2": -3.99, "asymmetry": 0.93}, "Hg": {"Vzz_1e21_V_per_m2": 9.96, "asymmetry": 0.73, "Vzz_axis": "along b", "isotope": "201Hg", "quadrupole_coupling_size_MHz": 93.2, "highest_NQR_line_MHz": 50.6}, "Br1": {"Vzz_1e21_V_per_m2": 37.6, "asymmetry": 0.09, "isotope": "79Br", "quadrupole_coupling_size_MHz": 281, "highest_NQR_line_MHz": 141}, "Br2": {"Vzz_1e21_V_per_m2": 32.6, "asymmetry": 0.02, "isotope": "79Br", "quadrupole_coupling_size_MHz": 243, "highest_NQR_line_MHz": 122}, "Br3": {"Vzz_1e21_V_per_m2": 21.0, "asymmetry": 0.05, "isotope": "79Br", "quadrupole_coupling_size_MHz": 156, "highest_NQR_line_MHz": 78.2}}}, "structure": {"cell": {"a": 7.592, "b": 7.435, "c": 9.1, "beta": 108.61}, "sites": [["Rb", "2e", 0.221, 0.25, 0.055], ["Tl", "2e", 0.2506, 0.25, 0.5664], ["Hg", "2e", 0.7645, 0.25, 0.2104], ["Br", "2e", 0.5728, 0.25, 0.3993], ["Br", "2e", 0.5931, 0.25, 0.9098], ["Br", "4f", -0.0186, 0.0117, 0.7256]], "relaxed_in": "r²SCAN+rVV10", "starting_structure": "a calculated one from the Alexandria database"}, "ground_state": {"method": "r²SCAN+rVV10", "program": "dft", "energy_above_hull_meV_per_atom": 33, "magnetic_order": "none"}, "notes_on_the_results": {"notes": ["Where the asymmetry is near 1, Vzz's sign and axis say little."]}, "run_times": {"this_property": ["r²SCAN+rVV10 single point with electric field gradients (14 atoms, 90 k-points): 54 s on 4 vCPUs (Intel Xeon)."]}}